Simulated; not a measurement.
{"formula": "Ce4Pu3O12", "space_group": "P-1", "property": "altermagnetism and spin splitting", "method": {"name": "r²SCAN+U (U = 1 eV on Ce and 1 eV on Pu)", "program": "dft", "known_error": "Its classing of a given order agreed with a second analysis for all 137 antiferromagnets in our tests, so it is as sure as the calculated order and structure."}, "notes": ["These values belong to the calculated collinear order, which may well not be the real one, and another order would have others.", "The values leave out spin–orbit coupling.", "The remaining notes are on the crystal's structure and ground state.", "The moments on plutonium are the spins alone, without the orbital moment, which opposes the spin and is usually as large or larger. The real moments on plutonium, and their order, may be quite different, or they may vanish.", "r²SCAN+U can choose the wrong magnetic order, or give one to a crystal that really has none."], "caution": "The crystal's structure or ground state is in some doubt; see the notes after the results.", "values": {"is_altermagnet": false, "largest_spin_moment_within_a_sphere_μB": 3.95}, "structure": {"cell": {"a": 6.744, "b": 6.766, "c": 6.76, "alpha": 99.26, "beta": 99.22, "gamma": 99.58}, "sites": [["Ce", "2i", 0.1395, 0.3016, 0.6022], ["Ce", "2i", 0.2993, 0.6034, 0.1383], ["Pu", "1a", 0, 0, 0], ["Pu", "2i", 0.3979, 0.8626, 0.6988], ["O", "2i", 0.0659, 0.3168, 0.9343], ["O", "2i", 0.0654, 0.9298, 0.6863], ["O", "2i", 0.1815, 0.5907, 0.4397], ["O", "2i", 0.3215, 0.9378, 0.0694], ["O", "2i", 0.418, 0.5718, 0.8206], ["O", "2i", 0.4354, 0.1718, 0.5829]], "relaxed_in": "r²SCAN+U (U = 1 eV on Ce and 1 eV on Pu)", "starting_structure": "a guess, made by putting other elements into another crystal's structure, and relaxing or resizing it with learned potentials"}, "ground_state": {"method": "r²SCAN+U", "program": "dft", "energy_above_hull_meV_per_atom": 0, "magnetic_order": "antiferromagnetic", "kind_of_order_is_decided_in_this_method": false}, "notes_on_the_results": {"notes": ["In the calculated order, Pu spins are parallel out to 3.77 Å, and opposed in all of the Pu2–Pu2 pairs at 3.81 Å and in none at 4.11 Å. In the calculated order, Ce spins are parallel out to 3.81 Å, and opposed in all of the Ce1–Ce1 pairs at 3.83 Å and in none of the Ce2–Ce2 pairs at 3.85 Å. An element's sites are numbered as they come in the structure. The real crystal's pattern can be another.", "It isn't an altermagnet, since a translation takes one spin's atoms to the other's, which makes the two spins' bands the same at every k-point. None of the orders that were searched is one.", "The remaining notes are on the crystal's structure and ground state.", "The magnetic order is undecided, since the lowest states are too close to rank with confidence.", "The crystal comes out as a metal with its U, which suits insulators: a U favours moments, and an order of charges or orbitals that would open a gap can be missed."]}}